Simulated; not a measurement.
{"formula": "Rh3Ir7", "space_group": "C2/m", "property": "plasma frequency and Fermi velocity", "method": {"name": "r²SCAN", "program": "The DFT code and BoltzTraP2 26.3.1", "known_error": "In our tests on 28 metals, its plasma frequencies missed the measured ones by 13% in the median and were mostly too high, most of all in the magnets Fe and FeSn, at 1.7 and 2.6 times the measured."}, "notes": ["The sums over the Fermi surface are at 300 K, without spin–orbit coupling. The plasma frequency is Drude's, unscreened. All electrons are taken to have one mean free path λ, which isn't calculated. Correlations that make electrons heavier are left out."], "caution": "Some of these results are doubtful; see the notes after them.", "values": {"plasma_frequency_eV": 8.31, "rms_fermi_velocity_1e5_m_per_s": 6.18, "resistivity_times_mean_free_path_1e-16_ohm_m2": 4.74, "lowest_plasma_frequency_eV": 7.66, "highest_plasma_frequency_eV": 8.74, "resistivity_times_mean_free_path_along_best_axis_1e-16_ohm_m2": 4.34, "resistivity_times_mean_free_path_along_worst_axis_1e-16_ohm_m2": 5.39}, "structure": {"cell": {"a": 13.809, "b": 3.83, "c": 5.417, "beta": 101.25}, "sites": [["Rh", "2a", 0, 0, 0], ["Rh", "4i", 0.1988, 0, 0.5996], ["Ir", "2c", 0, 0, 0.5], ["Ir", "4i", 0.2004, 0, 0.0998], ["Ir", "4i", 0.399, 0, 0.1993], ["Ir", "4i", 0.4006, 0, 0.7008]], "relaxed_in": "r²SCAN", "starting_structure": "a calculated one from the Alexandria database"}, "ground_state": {"method": "r²SCAN", "program": "dft", "energy_above_hull_meV_per_atom": 10, "magnetic_order": "none"}, "notes_on_the_results": {"notes": ["The plasma frequency is 8.74 eV at 7° from c, 8.48 along b and 7.66 at 7° from the normal to the bc plane, with a root mean square of 8.31. On their own k-mesh, these sums have 0.97 states per eV and atom at the Fermi level.", "The resistivity times λ is 4.34 × 10⁻¹⁶ Ω m² at 7° from c, 4.60 along b and 5.39 at 7° from the normal to the bc plane, with a harmonic mean of 4.74.", "These figures aren't quite converged: between the two densest k-meshes that were used, the lowest, the middle and the highest plasma frequency differ by 0.38, 0.42 and 0.40 eV, and their root mean square by 5%.", "A check of the slopes at some points suggests that the interpolation makes the plasma frequency about 4% too low."]}, "run_times": {"this_property": ["r²SCAN single point with band energies, 23 runs (10 atoms, 360 k-points): from 13 s (bands at 163 k-points) to 31 s (bands at 906 k-points) on 16 vCPUs (AMD EPYC), summing to 9.1 min.", "BoltzTraP2, band interpolation and Boltzmann transport, 3 runs (10 atoms, 12 bands): from 7 s (163 irreducible k-points) to 15 s (1,152 irreducible k-points) on 4 vCPUs (AMD EPYC), summing to 31 s.", "BoltzTraP2, band interpolation and Boltzmann transport, 2 runs (10 atoms, 12 bands): 29 s (3,302 irreducible k-points) and 5.0 min (9,967 irreducible k-points) on 32 vCPUs (AMD EPYC).", "Together these used 5.4 vCPU-hours."]}}